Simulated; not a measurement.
{"layers_of": "NH", "formula": "HN", "series": "Only the coverage changes.", "face": "CoSi₂(110)", "about": "Part of a network of reactions for the thermal atomic layer deposition of CoSi2 on itself. The slab was cut from the crystal at rev-vdW-DF2's lattice (a = 5.349 Å), and is 7.6 Å thick, with its lowest 60% of atoms held and Co and Si outermost. In rev-vdW-DF2 its surface energy is 16% above that of the lowest face that was tried, (111), at chemical potentials midway between those of the film's equilibria with its two neighbouring solids. In rev-vdW-DF2's tests of this slab with Cl, CO and an adatom, a finer k-mesh than the energies' moved an energy of adsorption by up to 0.03 eV (1.8%), a wider cell (where the site was the same) by 0.02 eV (1.3%), and more held layers by 0.03 eV (1.8%), where the percentages are of those energies' mean size.", "method": "Plane-wave PAW DFT in our DFT code. rev-vdW-DF2 made the structures and vibrations, from starts that learned potentials proposed, and r²SCAN+rVV10, optB88-vdW and RPBE are single points on those structures. optB88-vdW is close kin to rev-vdW-DF2, so their agreement shows little. RPBE has no dispersion, so it binds large fragments too weakly, to the slab and to each other. A star marks what is adsorbed. Energies are electronic, with no zero-point energy unless they say so. PET-MAD ran with D3 dispersion. The slab is Co30Si60, with its lowest 54 atoms held, in a cell of 1.21 nm² by 25 Å, with a dipole correction. Its k-mesh is 2×2 shifted for structures and 3×3 shifted for energies, which are extrapolated from a Gaussian smearing of 0.2 eV. Each energy had a search for lower electronic states. rev-vdW-DF2's also tested for a magnet, and the other methods have spin only where it found one. Each layer is the lowest that was found with every copy whole and touching the slab, and with no atom of the slab over about 1.8 Å from its site. It has to repeat with the cell, so an order that doesn't fit is missed. Copies may not come within bonding distance, of about 1.25 single bonds, except by metal, Si or B atoms, or as bare P. Nothing here tests a layer against breaking up, or against a compound of the film.", "known_errors": ["Against 9 binding energies of H, O and small molecules on Ru, Rh and Ir, derived from measurements, the mean absolute error was 0.33 eV (29% of the mean size) in rev-vdW-DF2, 0.49 (43%) in r²SCAN+rVV10, 0.33 (29%) in optB88-vdW and 0.29 (25%) in RPBE. In rev-vdW-DF2, all of them were too strong. RPBE's error is mostly that of NH₃ and two alkanes, which it binds too weakly or not at all. In rev-vdW-DF2, 7 differences between them of over 0.2 eV (0.61 on average) were 25% off, and 100% had the right sign. So rev-vdW-DF2 missed our pass mark (0.2 eV and 25%, with differences under 50% off and 85% right in sign). Trends between faces are barely tested. No measured case had a halogen, a precursor or a large ligand, or was on Mo or a compound.", "Against the 7 densest layers seen in vacuum on Ru and Rh, the mean absolute error was 0.10 of a layer (17% of the mean size) in rev-vdW-DF2, 0.14 (23%) in r²SCAN+rVV10, 0.10 (17%) in optB88-vdW and 0.08 (14%) in RPBE. Ours end where one more molecule binds by under 30 kT, partly at assumed temperatures, and Cl's and Br's were 56% and 31% too dense in rev-vdW-DF2, though slow sticking may limit the measured ones. Against 2 measured falls of binding with coverage on Ru, the mean absolute error was 0.18 eV (41% of the mean size) in rev-vdW-DF2, 0.15 (34%) in r²SCAN+rVV10, 0.18 (40%) in optB88-vdW and 0.07 (16%) in RPBE. So rev-vdW-DF2 met our pass mark (20% in the layers, and 0.2 eV and 50% in the falls). No measured case was of a large ligand, or on Mo or a compound.", "For 42 random fragments and faces, a search twice as long from another seed differed by 0.010 eV a copy on average over 216 counts (4% of their mean change with coverage), and 0.24 at worst, where no atom of the slab had moved by over 0.8 Å. Where one had, it was 0.037 eV a copy on average over 69 counts (11% of their mean change with coverage), and 0.23 at worst.", "In 54 random cases with no spin in the narrower cells, VASP's r²SCAN+rVV10 gave the changes in a copy's mean energy with coverage within 0.011 eV of this program's on average (2.4% of their mean size), and 0.05 eV at worst."], "search": "At each count the learned potential PET-MAD began 80 to 128 relaxations, of ordered and random arrangements and of changes to the lowest. Another learned potential also ranked the lowest, with short anneals. DFT relaxed up to 4 of each count, and a lower one may exist.", "reaction": "NH3(g) → NH* + H2(g)", "how_to_read": "A further copy's energy is the mean for those added since the row before. Structures have z from the clean slab's highest atom. Distances between copies leave out H. Only the last listed copy vibrates, with everything else still, and it needn't be a typical one.", "clean_face_in_rev-vdW-DF2": {"sides_Å": [[11.35, 0.0], [-3.78, 10.7]], "repeats_of_its_smallest_cell": 6, "work_function_eV": 5.09, "highest_atoms_Å": "Co 0.63 6.24 -1.92; Co 5.67 8.02 -1.92; Co 1.89 2.67 -1.93; Co 6.94 4.46 -1.93; Co -0.63 9.81 -1.93; Co 8.20 0.89 -1.92; Si 1.27 8.47 -1.87; Si 6.31 10.26 -1.87; Si 2.53 4.91 -1.87; Si 7.57 6.69 -1.87; Si 3.79 1.34 -1.87; Si 8.84 3.12 -1.87; Si -1.27 7.58 -1.87; Si 3.77 9.36 -1.87; Si -0.01 4.01 -1.87; Si 5.03 5.79 -1.87; Si 1.25 0.44 -1.87; Si 6.29 2.23 -1.87; Co -2.52 7.13 0.00; Co 2.52 8.92 0.00; Co -1.26 3.57 0.00; Co 3.78 5.35 0.00; Co 0.00 0.00 0.00; Co 5.04 1.78 0.00; Si -0.63 5.80 -0.04; Si 4.41 7.58 -0.04; Si 0.64 2.23 -0.03; Si 5.68 4.01 -0.04; Si -1.88 9.37 -0.03; Si 6.94 0.45 -0.04; Si 1.89 6.68 -0.04; Si 6.93 8.47 -0.04; Si 3.15 3.12 -0.03; Si 8.19 4.90 -0.03; Si 0.62 10.25 -0.03; Si 9.45 1.33 -0.04"}, "layers": [{"copies": 1, "per_nm²": 0.8, "each_further_copy_eV": {"rev-vdW-DF2": -0.67, "r²SCAN+rVV10": -0.73, "optB88-vdW": -0.75, "RPBE": -0.26, "range": "0.49 eV, 81% of their mean size (0.08 eV without RPBE)", "signs": "agree"}, "in_rev-vdW-DF2": {"copies_by_their_bonds": {"N to 2 Si": 1}, "bonds_to_the_slab_Å": {"N–Si": "1.75"}, "mean_bader_charge_e": -1.46, "work_function_eV": 4.84, "largest_move_of_a_slab_atom_Å": 0.07, "the_last_copy's_wavenumbers_cm-1": "190 335 569 626 973 3447", "structure_Å": "N -0.63 9.81 1.11; H -0.63 9.81 2.13"}}, {"copies": 3, "per_nm²": 2.5, "each_further_copy_eV": {"rev-vdW-DF2": -0.72, "r²SCAN+rVV10": -0.78, "optB88-vdW": -0.79, "RPBE": -0.29, "range": "0.50 eV, 78% of their mean size (0.07 eV without RPBE)", "signs": "agree"}, "mean_of_all_copies_eV": {"rev-vdW-DF2": -0.7, "r²SCAN+rVV10": -0.76, "optB88-vdW": -0.78, "RPBE": -0.28}, "in_rev-vdW-DF2": {"copies_by_their_bonds": {"N to 2 Si": 3}, "bonds_to_the_slab_Å": {"N–Si": "1.76"}, "to_the_nearest_other_copy_Å": "3.78", "mean_bader_charge_e": -1.46, "work_function_eV": 4.36, "largest_move_of_a_slab_atom_Å": 0.11, "the_last_copy's_wavenumbers_cm-1": "196 335 565 619 975 3450", "structure_Å": "N 0.63 6.24 1.08; H 0.63 6.24 2.10; N 1.89 2.68 1.08; H 1.89 2.67 2.10; N -0.63 9.81 1.08; H -0.63 9.80 2.10"}}, {"copies": 6, "per_nm²": 4.9, "each_further_copy_eV": {"rev-vdW-DF2": -0.59, "r²SCAN+rVV10": -0.66, "optB88-vdW": -0.67, "RPBE": -0.21, "range": "0.46 eV, 86% of their mean size (0.08 eV without RPBE)", "signs": "agree"}, "mean_of_all_copies_eV": {"rev-vdW-DF2": -0.65, "r²SCAN+rVV10": -0.71, "optB88-vdW": -0.72, "RPBE": -0.25}, "in_rev-vdW-DF2": {"copies_by_their_bonds": {"N to 2 Si": 6}, "bonds_to_the_slab_Å": {"N–Si": "1.75 to 1.76"}, "to_the_nearest_other_copy_Å": "3.65 to 3.88", "mean_bader_charge_e": -1.48, "work_function_eV": 3.53, "largest_move_of_a_slab_atom_Å": 0.33, "the_last_copy's_wavenumbers_cm-1": "190 315 559 613 983 3440", "structure_Å": "N -0.38 9.99 1.20; H -0.39 10.14 2.20; N 8.20 0.89 1.11; H 8.20 0.88 2.13; N 5.42 7.84 1.20; H 5.44 7.66 2.21; N 7.19 4.64 1.20; H 7.18 4.80 2.20; N 1.64 2.49 1.20; H 1.66 2.31 2.20; N 0.63 6.24 1.11; H 0.63 6.23 2.13"}}, {"copies": 10, "per_nm²": 8.2, "mean_of_all_copies_eV": {"rev-vdW-DF2": -0.57, "r²SCAN+rVV10": -0.66, "optB88-vdW": -0.64, "RPBE": -0.11}, "in_rev-vdW-DF2": {"copies_by_their_bonds": {"N to 2 Si": 6, "N to 1 Co and 2 Si": 4}, "bonds_to_the_slab_Å": {"N–Co": "1.98 to 2.03", "N–Si": "1.73 to 1.82"}, "to_the_nearest_other_copy_Å": "2.74 to 3.28", "mean_bader_charge_e": -1.48, "work_function_eV": 3.25, "largest_move_of_a_slab_atom_Å": 1.02, "the_last_copy_is_bonded": "N to 1 Co and 2 Si", "the_last_copy's_wavenumbers_cm-1": "420 553 594 800 964 3309", "structure_Å": "N 7.49 4.46 1.34; H 7.86 4.20 2.25; N 3.00 7.34 0.74; H 3.09 7.46 1.76; N -0.08 9.81 1.34; H 0.30 9.55 2.25; N 5.79 7.27 1.35; H 6.28 6.50 1.82; N 2.00 1.92 1.35; H 2.49 1.15 1.82; N 2.78 4.61 0.85; H 3.03 4.67 1.85; N 0.40 6.11 1.31; H 0.24 6.03 2.31; N 7.96 0.76 1.31; H 7.80 0.68 2.31; N 6.57 9.96 0.85; H 6.82 10.02 1.85; N 10.56 1.99 0.74; H 10.66 2.11 1.76"}}, {"copies": 11, "per_nm²": 9.1, "mean_of_all_copies_eV": {"rev-vdW-DF2": -0.48, "r²SCAN+rVV10": -0.57, "optB88-vdW": -0.56, "RPBE": -0.03}, "in_rev-vdW-DF2": {"copies_by_their_bonds": {"N to 2 Si": 6, "N to 1 Co and 2 Si": 4, "N to 1 Co and 1 Si": 1}, "bonds_to_the_slab_Å": {"N–Co": "1.94 to 2.06", "N–Si": "1.70 to 1.83"}, "to_the_nearest_other_copy_Å": "2.71 to 3.27", "mean_bader_charge_e": -1.46, "work_function_eV": 3.36, "largest_move_of_a_slab_atom_Å": 1.04, "the_last_copy_is_bonded": "N to 1 Co and 1 Si", "the_last_copy's_wavenumbers_cm-1": "199 422 658 721 909 3374", "structure_Å": "N 7.52 4.41 1.34; H 7.90 4.12 2.24; N 3.04 7.35 0.75; H 3.13 7.46 1.77; N -0.06 10.04 1.40; H 0.43 9.77 2.26; N 5.88 7.24 1.29; H 6.37 6.50 1.80; N 2.03 1.99 1.34; H 2.54 1.26 1.84; N 2.83 4.64 0.83; H 3.08 4.68 1.83; N 0.43 6.02 1.32; H 0.38 5.53 2.21; N 7.97 0.72 1.32; H 7.80 0.64 2.32; N 6.58 9.94 0.89; H 6.78 9.93 1.90; N -0.77 1.94 0.80; H -0.68 2.08 1.82; N -1.98 7.88 1.73; H -1.28 7.37 2.27"}}, {"copies": 12, "per_nm²": 9.9, "mean_of_all_copies_eV": {"rev-vdW-DF2": -0.4, "r²SCAN+rVV10": -0.46, "optB88-vdW": -0.5, "RPBE": 0.03}, "in_rev-vdW-DF2": {"copies_by_their_bonds": {"N to 2 Si": 6, "N to 1 Co and 2 Si": 5, "N to 1 Co and 1 Si": 1}, "bonds_to_the_slab_Å": {"N–Co": "1.97 to 2.21", "N–Si": "1.70 to 1.87"}, "to_the_nearest_other_copy_Å": "2.73 to 2.96", "mean_bader_charge_e": -1.46, "work_function_eV": 3.21, "largest_move_of_a_slab_atom_Å": 1.42, "the_last_copy_is_bonded": "N to 1 Co and 2 Si", "the_last_copy's_wavenumbers_cm-1": "415 495 542 766 906 3340", "structure_Å": "N -0.94 9.44 1.45; H -1.20 8.87 2.27; N 5.01 7.72 1.46; H 4.50 8.06 2.28; N 6.82 9.83 1.91; H 7.70 10.00 2.40; N 0.80 5.90 1.17; H 1.06 5.41 2.03; N 4.31 3.80 1.11; H 4.43 4.23 2.03; N 1.93 1.98 1.39; H 1.84 1.49 2.29; N 8.11 0.40 1.35; H 7.76 -0.23 2.09; N -0.80 2.03 1.27; H -0.71 2.53 2.16; N 1.93 9.07 1.87; H 1.67 8.19 2.32; N 4.51 1.03 1.90; H 5.34 1.30 2.43; N 7.19 3.73 1.26; H 7.47 3.13 2.04; N -2.13 5.91 0.74; H -2.13 5.96 1.77"}}, {"copies": 15, "per_nm²": 12.4, "mean_of_all_copies_eV": {"rev-vdW-DF2": -0.24, "r²SCAN+rVV10": -0.3, "optB88-vdW": -0.33, "RPBE": 0.24}, "in_rev-vdW-DF2": {"copies_by_their_bonds": {"N to 1 Co and 2 Si": 7, "N to 2 Si": 6, "N to 2 Co and 2 Si": 1, "N to 1 Co and 1 Si": 1}, "bonds_to_the_slab_Å": {"N–Co": "1.91 to 2.15", "N–Si": "1.70 to 1.88"}, "to_the_nearest_other_copy_Å": "2.58 to 2.85", "mean_bader_charge_e": -1.45, "work_function_eV": 3.02, "largest_move_of_a_slab_atom_Å": 1.54, "the_last_copy_is_bonded": "N to 1 Co and 2 Si", "the_last_copy's_wavenumbers_cm-1": "441 459 691 761 1100 3307", "structure_Å": "N 8.27 3.98 -0.51; H 8.00 3.19 0.11; N 1.63 2.63 1.84; H 1.39 2.74 2.83; N 8.10 1.09 1.18; H 8.03 1.05 2.20; N 9.54 5.24 1.50; H 9.80 4.88 2.42; N 6.63 4.80 1.31; H 6.23 5.27 2.12; N -0.90 9.95 1.61; H -1.29 10.05 2.55; N 0.36 7.01 1.36; H 0.34 7.72 2.10; N 5.21 8.42 1.57; H 4.97 8.85 2.47; N 8.16 8.49 1.49; H 8.32 7.97 2.36; N 3.17 6.71 0.74; H 3.17 6.63 1.76; N 4.35 1.52 1.91; H 5.11 1.95 2.45; N 1.88 9.49 1.95; H 2.73 9.92 2.35; N 4.05 4.17 1.48; H 4.04 4.71 2.35; N 6.88 10.53 0.49; H 7.51 10.90 1.21; N -0.91 2.44 0.69; H -1.13 2.56 1.69"}}, {"copies": 18, "per_nm²": 14.8, "mean_of_all_copies_eV": {"rev-vdW-DF2": -0.12, "r²SCAN+rVV10": -0.2, "optB88-vdW": -0.21, "RPBE": 0.39}, "in_rev-vdW-DF2": {"copies_by_their_bonds": {"N to 2 Si": 8, "N to 1 Co and 2 Si": 7, "N to 2 Co and 2 Si": 2, "N to 2 Co and 1 Si": 1}, "bonds_to_the_slab_Å": {"N–Co": "1.99 to 2.10", "N–Si": "1.69 to 1.91"}, "to_the_nearest_other_copy_Å": "2.62 to 2.80", "mean_bader_charge_e": -1.46, "work_function_eV": 2.6, "moment_of_the_cell_μB": 0.98, "largest_move_of_a_slab_atom_Å": 1.59, "the_last_copy_is_bonded": "N to 1 Co and 2 Si", "the_last_copy's_wavenumbers_cm-1": "368 494 708 712 1014 3248", "structure_Å": "N 1.83 5.77 -0.27; H 1.56 4.92 0.31; N 4.19 1.74 0.91; H 4.71 1.94 1.78; N 4.03 4.57 1.01; H 3.86 4.91 1.96; N 1.65 3.33 1.30; H 1.64 3.26 2.33; N -0.32 9.82 1.83; H -0.39 10.34 2.72; N 8.31 4.09 -0.48; H 8.03 3.32 0.18; N 6.73 5.08 1.36; H 6.36 5.68 2.11; N 2.77 7.08 2.39; H 2.44 6.88 3.33; N 2.19 10.32 0.58; H 2.44 10.23 1.58; N 6.52 7.88 -0.02; H 6.11 6.98 0.25; N -0.87 2.41 0.71; H -0.99 2.69 1.69; N -1.34 -0.25 1.26; H -1.01 0.22 2.11; N 0.22 7.17 1.41; H -0.02 8.07 1.87; N -1.64 5.24 1.41; H -1.33 5.21 2.39; N 7.87 1.64 1.10; H 7.69 1.71 2.11; N 5.58 7.94 2.49; H 5.47 8.19 3.47; N -2.97 8.67 1.92; H -2.65 8.07 2.68; N 1.30 0.66 1.25; H 0.91 0.71 2.21"}}, {"copies": 19, "per_nm²": 15.7, "mean_of_all_copies_eV": {"rev-vdW-DF2": -0.1, "r²SCAN+rVV10": -0.18, "optB88-vdW": -0.18, "RPBE": 0.42}, "in_rev-vdW-DF2": {"copies_by_their_bonds": {"N to 1 Co and 2 Si": 10, "N to 2 Si": 6, "N to 2 Co and 2 Si": 3}, "bonds_to_the_slab_Å": {"N–Co": "1.97 to 2.17", "N–Si": "1.71 to 1.87"}, "to_the_nearest_other_copy_Å": "2.63 to 2.81", "copies_under_a_slab_atom": 1, "mean_bader_charge_e": -1.47, "work_function_eV": 2.62, "moment_of_the_cell_μB": 0.03, "largest_move_of_a_slab_atom_Å": 1.34, "the_last_copy_is_bonded": "N to 1 Co and 2 Si", "the_last_copy's_wavenumbers_cm-1": "334 451 636 698 997 3252", "structure_Å": "N 2.31 10.70 1.65; H 2.54 10.06 2.42; N 1.80 3.65 1.37; H 1.62 3.73 2.37; N 3.20 3.68 -0.91; H 4.14 3.48 -1.30; N 1.15 0.83 1.52; H 0.47 0.72 2.28; N 7.07 5.53 1.33; H 7.00 5.66 2.34; N 8.82 0.96 1.63; H 8.94 1.58 2.44; N 2.20 6.14 -0.36; H 1.89 5.42 0.33; N 0.66 7.35 1.52; H 0.30 8.18 2.03; N 8.61 4.20 -0.47; H 8.38 3.47 0.24; N -0.75 2.77 0.81; H -1.04 3.00 1.77; N -2.87 8.73 1.68; H -2.84 8.19 2.54; N 5.63 9.04 1.46; H 5.39 9.89 1.99; N 3.51 7.49 1.49; H 3.74 7.38 2.48; N -1.36 5.50 1.54; H -1.11 5.21 2.49; N 6.95 7.76 -0.44; H 6.61 7.00 0.19; N -0.32 9.99 2.17; H -0.39 10.42 3.10; N 4.10 1.90 1.23; H 4.56 2.07 2.14; N 4.54 4.68 1.22; H 4.54 5.09 2.16; N 6.78 2.76 1.28; H 6.43 2.72 2.25"}}], "denser_layers": "With 21 copies DFT's relaxations left no such layer: one of the slab's atoms left its site (1 start). So the last row is where the search ended, and a real layer may saturate before or after it.", "lower_structures": ["In rev-vdW-DF2, with 15 in the cell, a start in which one of the slab's atoms left its site ended 0.78 eV a cell lower, so that layer is at best metastable."], "whether_the_methods_agree_on_further_copies": {"margin_eV": 0.05, "on_each_member's_sign": {"agree": 3, "disagree": 0}, "on_each_pair's_order": {"agree": 1, "disagree": 0, "too_close_to_tell": 2}}, "doubts": ["Some of these results are doubtful; see the notes after them."], "notes_on_the_results": {"doubts": ["The layer of 18 has a force of 0.36 eV/Å in the run that gave its energy.", "With 10, 11, 12, 15, 18, 19 in the cell, atoms of the slab move by up to 1.6 Å, which the listed structures don't show. So those energies include a lifting of atoms or a rebuilding of the face, which wasn't searched for itself. They can lie several eV a cell above the lowest, so no further copy's energy is listed between such a row and the next.", "With 19 in the cell, the slab's top atoms have slid sideways together, by up to 0.7 Å. Whether a thicker slab would do so wasn't tested."]}, "run_times": ["a search for a fragment's layers with the learned potential PET-MAD (138 atoms): 8,255 s on 16 vCPUs (Intel Xeon).", "anneals by molecular dynamics, and relaxations with a learned potential, and not DFT, 10 runs (92 to 132 atoms): 96 to 154 s each on one shared H100.", "relaxations with a learned potential, and not DFT, 10 runs (92 to 132 atoms): 2 to 4 s each on one shared H100.", "rev-vdW-DF2 relaxation of a slab in our DFT code, 37 runs (90 to 132 atoms): 25 to 466 s each on 16 vCPUs (AMD EPYC, Intel Xeon).", "rev-vdW-DF2 single point on a slab in our DFT code, with a search for lower electronic states, 11 runs (90 to 128 atoms): 59 to 1,509 s each on 16 vCPUs (AMD EPYC, Intel Xeon).", "r²SCAN+rVV10 single point on a slab in our DFT code, with a search for lower electronic states, 8 runs (90 to 120 atoms): 130 to 470 s each on 16 vCPUs (AMD EPYC, Intel Xeon).", "optB88-vdW single point on a slab in our DFT code, with a search for lower electronic states, 8 runs (90 to 120 atoms): 43 to 154 s each on 16 vCPUs (AMD EPYC, Intel Xeon).", "RPBE single point on a slab in our DFT code, with a search for lower electronic states, 8 runs (90 to 120 atoms): 31 to 113 s each on 16 vCPUs (AMD EPYC, Intel Xeon).", "rev-vdW-DF2 force constants of an adsorbate by finite differences in our DFT code, 9 runs (92 to 128 atoms): 150 to 1,000 s each on 16 vCPUs (AMD EPYC, Intel Xeon).", "r²SCAN+rVV10 single point on a slab in our DFT code, with a search for lower electronic states, 2 runs (126 to 128 atoms): 1,576 to 1,591 s each on 32 vCPUs (Intel Xeon).", "optB88-vdW single point on a slab in our DFT code, with a search for lower electronic states, 2 runs (126 to 128 atoms): 308 to 776 s each on 32 vCPUs (Intel Xeon).", "RPBE single point on a slab in our DFT code, with a search for lower electronic states, 2 runs (126 to 128 atoms): 407 to 461 s each on 32 vCPUs (Intel Xeon).", "rev-vdW-DF2 single point on a slab in our DFT code, with a search for lower electronic states (128 atoms): 619 s on 32 vCPUs (Intel Xeon)."]}